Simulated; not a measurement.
{"formula": "YFe4As12", "space_group": "Im-3", "property": "electric field gradients and quadrupole couplings", "method": {"name": "r²SCAN", "program": "dft", "known_error": "In our tests on 74 crystals, none a known magnet or with a U, 83 quadrupole couplings lay typically 10% from the measured ones, but small ones can be far off, and in four salts with nearly degenerate d orbitals Fe's Mössbauer splittings were mostly 1.6 to 3 times too large."}, "notes": ["The gradients are for atoms at rest. Vzz is the tensor's principal value of largest size. A coupling is the size of eQVzz/h, for the isotope's tabulated quadrupole moment Q (Stone, IAEA, INDC(NDS)-0833, 2021).", "The gradients are those of the magnetic state, whose order, uneven filling of the orbitals or slight distortion can give a site a gradient or an asymmetry that the structure's symmetry forbids. Where it makes a site's atoms differ, the largest is given. An NQR line leaves out the hyperfine field of that order, which would split it.", "The remaining notes are on the crystal's structure and ground state.", "r²SCAN puts the magnetic metals Cr, Fe and Co too low in energy beside many of their compounds, so one that has been made can seem unstable, most of all where that element is among its competing phases.", "r²SCAN can give a metal moments that are too large, or that the real one lacks, and can choose the wrong order."], "caution": "Some of these results are doubtful; see the notes after them.", "structure": {"cell": {"a": 8.277}, "sites": [["Y", "2a", 0, 0, 0], ["Fe", "8c", 0.25, 0.25, 0.25], ["As", "24g", 0, 0.154, 0.3421]], "relaxed_in": "r²SCAN", "starting_structure": "a calculated one from the Alexandria database"}, "values": {"sites": {"Y": {"Vzz_1e21_V_per_m2": 0.0}, "Fe": {"Vzz_1e21_V_per_m2": 3.74, "asymmetry": 0.0}, "As": {"Vzz_1e21_V_per_m2": -15.4, "asymmetry": 0.39, "Vzz_axis": "along ⟨100⟩", "isotope": "75As", "quadrupole_coupling_size_MHz": 116, "highest_NQR_line_MHz": 59.2}}}, "ground_state": {"method": "r²SCAN", "program": "dft", "energy_above_hull_meV_per_atom": 25, "magnetic_order": "ferromagnetic", "kind_of_order_is_decided_in_this_method": false}, "notes_on_the_results": {"notes": ["By Löwdin's projections, As's p orbital along the axis of Vzz holds 1.27 electrons, and the two across it 1.07 each on average. These counts move charge from anions to cations, so they compare only between sites with like neighbours, and to about 0.03 electron. In our tests an imbalance of under 0.2 electron followed the gradient poorly.", "At Fe, a coarser mesh of k-points may change the gradient by up to a quarter, or by 0.04 × 10²¹ V/m² where it is small.", "The remaining notes are on the crystal's structure and ground state.", "The magnetic order is undecided, since the lowest states are too close to rank with confidence."]}, "run_times": {"this_property": ["r²SCAN single point with electric field gradients, 2 runs (17 atoms, spin-polarised): 46 s (7×7×7 k-mesh) and 71 s (9×9×9 k-mesh) on 16 vCPUs (Intel Xeon).", "r²SCAN single point (17 atoms, 432 k-points, spin-polarised): 26 s on 16 vCPUs (AMD EPYC).", "Together these used 38 vCPU-minutes."]}}